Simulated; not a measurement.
{"material": "amorphous SiO₂/largely crystalline HfO₂ with an oxide layer of 50% Ga and 50% Po", "family": "dipole layers between amorphous silica and largely crystalline hafnia", "design": {"dopant": "Ga", "codopant": "Po", "share": 50}, "added_cations_1e14_per_cm2": {"Ga": 3.63, "Po": 3.63}, "method": "Learned potentials made this structure. NEP89 quenched the two films, and PET-MAD relaxed them, and then, with every mass set to 25 u, melted the middle of the stack at 5000 K, held it at 3200 K for 4.5 ps, cooled it to 1400 K in 9 ps and then to 100 K, and relaxed it. r²SCAN at 500 eV (PAW, Γ point, dipole correction) then relaxed it for up to 12 steps, towards 0.12 eV/Å. Atoms tagged 0 stayed where the potentials put them, and those tagged 2 moved as one body. The undoped stacks' and crystalline oxides' values were calculated beforehand in the DFT code, with the same PAW files. A threshold shift is the vacuum step of a blank, which is the same stack with a layer of HfO₂, less this stack's.", "check_against_measurements": "This method missed its check: for six elements, differences between mean shifts were 0.32 V off, where 0.25 was allowed and predicting no change gives 0.44. That supports a large change's direction, and not its size. The other quantities are unchecked. No measured shift was compared for Ga. No measured shift was compared for Po.", "limits": "There is no silicon channel, gate metal or fixed charge, and the layer was put at the interface by hand. The potentials have no explicit long-range electrostatics. PET-MAD's energies favour large dipoles more than r²SCAN's do, so it probably exaggerates differences between layers. The slab's free faces can set its gap. The melt's height is fixed by an assumed volume for each oxide, which the added thickness mostly repeats.", "note": "This is one small glass. Its step scatters from glass to glass by 0.6 to 1.2 V, depending on the layer, so only the mean of many is a prediction. A state's shares are as the DFT code divides it among the atoms, and another division would give other shares.", "zero_of_the_shifts": "The blank only adds HfO₂ to HfO₂, which should shift nothing, yet its vacuum step lies 0.26 ± 0.05 V from that of the stack with no layer, for an unknown cause. So the zero of these shifts is unsure by about that much, and those from the blank were mostly more negative than the measured ones.", "threshold_shift_of_all_cells_V": {"mean": -0.516, "standard_error": 0.066, "cells": 127, "mean_from_the_stack_with_no_layer": -0.252}, "r2SCAN": {"vacuum_step_hafnia_less_silica_eV": -0.926, "slab_gap_eV": 2.752, "highest_filled_state_shares": {"O": 0.86, "Si": 0.02, "Hf": 0.01, "Po": 0.11, "Ga": 0.0}, "lowest_empty_state_shares": {"O": 0.5, "Si": 0.03, "Hf": 0.0, "Po": 0.46, "Ga": 0.01}, "threshold_shift_V": -0.701, "largest_force_left_eV_per_angstrom": 1.933, "dopants": {"Ga": {"effective_coordination_number": 4.13, "oxygen_bond_angstrom": 1.866, "share_of_its_oxygens_on_Si": 0.5, "share_of_its_oxygens_on_Hf": 0.44}, "Po": {"effective_coordination_number": 3.75, "oxygen_bond_angstrom": 2.101, "share_of_its_oxygens_on_Si": 0.31, "share_of_its_oxygens_on_Hf": 0.5}}, "Si_O_Si_bridges": 40, "oxygens_on_one_Si": 16, "O_O_bonds": 0}, "structure_from_the_learned_potentials": {"cell_angstrom": [10.5, 10.5, 29.0], "elements": "O O O Si O Si Si Si O O O O O O Si O Si Si O O O O O O Si O Si O O Si Si Si O Si O O O Si Si O O O O O O O O Si O O O Si O Si O O O O O O Si O Si O Si O Si O Si O Si O O O O O O O Hf O O O O O O Hf Hf Hf O Hf O Hf O O Hf O O O O O O O O O O Hf O O Hf O O O O Hf O Hf Hf O O O O Hf O Hf O O Hf O O O Hf Hf O O Hf Hf Hf Hf O Hf Hf O O Hf Po O O O O Ga O O Ga O O Ga O O Ga Po O O Po O O Po", "tags": "1010001111111110011110001100010101011111001110111010111000000010011100001121121121221222111112221212112112221122111122222121122111112122222122211111111111111111111111", "positions_angstrom": [[6.125, 7.469, 11.562], [4.009, 0.845, 5.775], [9.226, 2.616, 12.85], [4.506, 9.771, 5.89], [3.148, 3.468, 6.242], [2.521, 4.906, 6.838], [3.519, 4.791, 9.754], [9.571, 2.908, 9.105], [7.885, 0.588, 11.158], [0.989, 6.878, 12.005], [5.563, 6.123, 14.298], [1.549, 9.393, 12.512], [2.208, 5.409, 10.478], [9.43, 9.896, 13.146], [2.538, 2.69, 13.705], [4.399, 2.02, 8.135], [7.486, 9.611, 6.081], [4.128, 1.859, 9.717], [1.625, 2.691, 12.363], [2.978, 0.826, 10.198], [10.466, 0.792, 11.325], [7.993, 0.663, 5.94], [10.472, 0.589, 6.324], [8.596, 8.468, 5.667], [6.274, 0.441, 11.023], [8.588, 5.719, 11.9], [9.773, 7.464, 6.222], [3.448, 8.718, 5.178], [9.188, 4.302, 8.352], [5.299, 1.493, 13.719], [3.411, 1.947, 6.837], [0.793, 6.767, 13.676], [0.634, 7.739, 5.333], [6.836, 1.429, 16.357], [2.069, 1.305, 7.495], [3.679, 1.503, 13.608], [3.622, 7.561, 10.831], [0.015, 9.707, 11.97], [2.102, 6.997, 10.781], [8.772, 2.864, 10.502], [2.666, 6.396, 6.13], [0.243, 10.16, 8.72], [9.996, 8.806, 10.683], [3.436, 3.257, 10.169], [0.374, 5.185, 13.803], [9.349, 5.873, 6.15], [5.91, 9.799, 9.895], [2.652, 8.877, 13.729], [1.463, 7.763, 9.521], [8.902, 1.745, 8.218], [5.569, 1.763, 10.416], [9.834, 4.478, 6.863], [4.913, 5.407, 10.27], [9.011, 1.64, 11.594], [0.625, 2.788, 9.481], [1.863, 9.152, 7.018], [10.144, 7.732, 7.799], [6.03, 9.548, 5.308], [9.42, 3.087, 6.058], [0.948, 4.583, 7.012], [9.185, 1.55, 6.618], [3.348, 5.159, 8.196], [5.144, 7.018, 10.392], [7.209, 9.273, 7.644], [2.166, 7.961, 5.904], [8.284, 5.364, 14.922], [0.122, 8.584, 9.166], [10.19, 7.717, 14.339], [1.078, 0.036, 7.38], [4.611, 9.432, 7.487], [5.838, 8.989, 8.442], [5.655, 7.423, 8.83], [8.682, 7.872, 16.614], [2.858, 7.836, 19.373], [1.494, 4.172, 23.769], [5.834, 0.404, 12.596], [4.96, 4.265, 16.31], [3.933, 0.663, 23.819], [7.077, 2.358, 19.654], [7.842, 5.535, 17.924], [1.529, 2.425, 21.813], [8.024, 7.724, 19.421], [1.493, 0.672, 23.766], [6.746, 7.666, 23.77], [0.306, 0.706, 20.169], [5.371, 4.166, 22.296], [0.123, 4.168, 22.294], [8.039, 5.915, 23.394], [0.329, 4.092, 20.057], [4.281, 0.642, 18.562], [5.315, 9.321, 18.24], [1.626, 5.961, 19.62], [5.263, 6.279, 18.192], [3.936, 4.165, 23.82], [5.37, 0.664, 22.297], [9.184, 0.668, 23.822], [7.923, 0.235, 16.606], [1.531, 9.416, 21.812], [4.211, 8.789, 13.411], [9.187, 4.167, 23.819], [8.049, 0.306, 19.49], [10.42, 9.273, 18.378], [9.502, 2.419, 22.004], [5.758, 0.949, 15.229], [3.344, 2.364, 18.045], [8.037, 9.414, 23.395], [9.507, 9.42, 22.006], [4.254, 2.414, 22.006], [9.505, 0.592, 18.05], [2.776, 5.828, 17.818], [6.781, 5.917, 21.81], [9.505, 5.917, 22.0], [10.295, 10.489, 16.024], [4.182, 4.297, 18.092], [2.769, 4.198, 19.728], [9.393, 4.383, 18.597], [8.036, 2.416, 23.397], [4.256, 9.414, 22.004], [6.782, 9.411, 21.813], [6.746, 4.169, 23.766], [1.495, 7.665, 23.763], [1.638, 0.663, 16.198], [1.532, 5.913, 21.807], [1.486, 9.519, 19.692], [7.606, 2.784, 15.92], [4.256, 5.914, 22.004], [0.12, 0.67, 22.296], [5.604, 0.718, 20.168], [0.802, 1.626, 17.905], [2.888, 0.679, 20.026], [6.739, 9.28, 19.738], [1.762, 2.373, 19.624], [9.187, 7.665, 23.816], [5.57, 4.016, 19.666], [0.123, 7.666, 22.291], [5.374, 7.664, 22.297], [2.787, 5.914, 23.392], [2.786, 2.416, 23.395], [3.936, 7.664, 23.82], [6.764, 5.925, 19.632], [2.787, 9.413, 23.394], [6.779, 2.415, 21.814], [6.743, 0.665, 23.766], [9.009, 9.161, 14.978], [7.042, 6.541, 15.953], [7.982, 4.226, 20.102], [6.052, 1.731, 17.808], [10.224, 4.011, 16.825], [0.563, 7.714, 20.286], [1.576, 1.847, 10.762], [1.622, 2.227, 14.998], [7.147, 8.214, 14.507], [5.694, 7.727, 13.302], [2.228, 7.327, 14.164], [8.703, 2.452, 18.451], [9.49, 7.665, 18.288], [3.204, 4.133, 13.911], [2.708, 10.006, 17.758], [4.919, 4.362, 14.458], [9.326, 3.615, 15.12], [5.842, 3.002, 13.592], [2.385, 9.812, 15.002], [10.111, 4.617, 11.809], [5.668, 7.61, 20.301], [0.013, 6.148, 18.41], [3.85, 7.715, 17.608]]}, "structure_after_r2SCAN": {"cell_angstrom": [10.5, 10.5, 29.0], "elements": "O O O Si O Si Si Si O O O O O O Si O Si Si O O O O O O Si O Si O O Si Si Si O Si O O O Si Si O O O O O O O O Si O O O Si O Si O O O O O O Si O Si O Si O Si O Si O Si O O O O O O O Hf O O O O O O Hf Hf Hf O Hf O Hf O O Hf O O O O O O O O O O Hf O O Hf O O O O Hf O Hf Hf O O O O Hf O Hf O O Hf O O O Hf Hf O O Hf Hf Hf Hf O Hf Hf O O Hf Po O O O O Ga O O Ga O O Ga O O Ga Po O O Po O O Po", "tags": "1010001111111110011110001100010101011111001110111010111000000010011100001121121121221222111112221212112112221122111122222121122111112122222122211111111111111111111111", "positions_angstrom": [[6.128, 7.433, 11.565], [4.009, 0.845, 5.775], [8.826, 1.882, 13.146], [4.506, 9.771, 5.89], [3.148, 3.468, 6.242], [2.521, 4.906, 6.838], [3.522, 4.801, 9.748], [9.538, 2.901, 9.144], [7.816, 0.547, 10.915], [1.022, 6.942, 11.98], [5.031, 6.28, 14.278], [1.393, 9.382, 12.423], [2.226, 5.495, 10.439], [9.188, 9.632, 12.923], [2.336, 2.788, 13.422], [4.399, 2.02, 8.135], [7.486, 9.611, 6.081], [4.047, 1.884, 9.704], [1.222, 2.748, 12.194], [2.909, 0.829, 10.167], [10.372, 0.661, 11.272], [7.993, 0.663, 5.94], [10.472, 0.589, 6.324], [8.596, 8.468, 5.667], [6.215, 0.46, 10.913], [8.605, 5.1, 12.2], [9.773, 7.464, 6.222], [3.448, 8.718, 5.178], [9.188, 4.302, 8.352], [5.06, 1.564, 13.433], [3.411, 1.947, 6.837], [0.748, 6.803, 13.696], [0.634, 7.739, 5.333], [6.356, 1.282, 16.058], [2.069, 1.305, 7.495], [3.478, 1.655, 13.024], [3.667, 7.6, 10.787], [-0.139, 9.577, 11.858], [2.15, 7.085, 10.746], [8.939, 2.822, 10.655], [2.666, 6.396, 6.13], [0.243, 10.16, 8.72], [9.89, 8.663, 10.568], [3.357, 3.277, 10.164], [0.458, 5.195, 13.694], [9.349, 5.873, 6.15], [5.788, 9.798, 9.86], [2.51, 9.014, 13.656], [1.511, 7.851, 9.496], [8.902, 1.745, 8.218], [5.5, 1.802, 10.374], [9.834, 4.478, 6.863], [4.914, 5.399, 10.272], [8.91, 1.472, 11.632], [0.617, 2.777, 9.384], [1.863, 9.152, 7.018], [10.144, 7.732, 7.799], [6.03, 9.548, 5.308], [9.42, 3.087, 6.058], [0.948, 4.583, 7.012], [9.185, 1.55, 6.618], [3.348, 5.159, 8.196], [5.172, 7.007, 10.371], [7.209, 9.273, 7.644], [2.166, 7.961, 5.904], [7.636, 5.566, 14.713], [0.124, 8.58, 9.114], [10.037, 7.622, 14.3], [1.078, 0.036, 7.38], [4.611, 9.432, 7.487], [5.838, 8.989, 8.442], [5.655, 7.423, 8.83], [8.371, 7.841, 16.479], [2.298, 7.456, 19.071], [0.908, 3.812, 23.389], [5.779, 0.434, 12.471], [4.336, 3.922, 15.925], [3.347, 0.303, 23.439], [6.561, 2.043, 19.306], [7.315, 5.279, 17.515], [0.943, 2.065, 21.432], [7.511, 7.353, 19.114], [0.907, 0.312, 23.385], [6.16, 7.306, 23.39], [-0.209, 0.386, 19.795], [4.785, 3.806, 21.916], [-0.464, 3.808, 21.914], [7.453, 5.555, 23.014], [-0.224, 3.763, 19.599], [3.776, 0.288, 18.219], [4.79, 8.977, 17.852], [1.047, 5.535, 19.243], [4.714, 5.884, 17.829], [3.35, 3.805, 23.44], [4.784, 0.304, 21.917], [8.598, 0.308, 23.441], [7.529, 0.138, 16.137], [0.945, 9.056, 21.431], [4.02, 8.908, 13.201], [8.6, 3.807, 23.439], [7.53, -0.1, 19.031], [9.993, 9.038, 18.038], [8.916, 2.06, 21.624], [5.229, 0.919, 14.944], [2.769, 1.933, 17.47], [7.451, 9.055, 23.015], [8.921, 9.06, 21.626], [3.668, 2.055, 21.626], [9.042, 0.338, 17.672], [2.218, 5.452, 17.471], [6.195, 5.557, 21.43], [8.919, 5.557, 21.62], [10.038, 10.415, 15.751], [3.64, 3.929, 17.699], [2.276, 3.803, 19.375], [8.844, 4.032, 17.967], [7.45, 2.057, 23.016], [3.67, 9.054, 21.623], [6.196, 9.051, 21.432], [6.159, 3.809, 23.386], [0.909, 7.306, 23.383], [1.357, 0.822, 16.019], [0.946, 5.554, 21.427], [1.024, 9.21, 19.327], [6.981, 2.734, 15.759], [3.67, 5.554, 21.623], [-0.466, 0.31, 21.916], [5.081, 0.342, 19.81], [0.207, 1.588, 17.619], [2.388, 0.395, 19.688], [6.202, 8.935, 19.379], [1.202, 2.061, 19.324], [8.601, 7.305, 23.436], [5.04, 3.636, 19.286], [-0.464, 7.306, 21.911], [4.788, 7.304, 21.916], [2.2, 5.554, 23.012], [2.2, 2.056, 23.015], [3.35, 7.304, 23.44], [6.24, 5.572, 19.263], [2.201, 9.053, 23.014], [6.193, 2.055, 21.433], [6.156, 0.305, 23.386], [8.757, 9.093, 14.791], [6.644, 6.755, 15.887], [7.483, 3.931, 19.632], [5.546, 1.416, 17.508], [9.458, 3.631, 16.089], [-0.101, 7.332, 19.844], [1.412, 1.721, 10.659], [1.598, 2.313, 14.779], [6.842, 8.326, 14.384], [5.456, 7.789, 13.217], [2.109, 7.493, 14.24], [8.173, 2.116, 18.132], [9.137, 7.396, 18.209], [3.016, 4.235, 13.378], [2.169, 9.673, 17.518], [4.628, 4.461, 14.183], [8.285, 3.616, 14.466], [5.688, 3.076, 13.397], [2.276, 10.076, 14.815], [10.473, 4.742, 11.722], [5.112, 7.254, 19.909], [-0.496, 5.763, 17.933], [3.271, 7.336, 17.316]]}, "run_times": ["melt and quench of 2 cells with the learned potential PET-MAD, 64 runs (166 atoms): 2,006 to 6,921 s each on 4 vCPUs (AMD EPYC, Intel Xeon).", "r²SCAN relaxation, 128 runs (166 atoms): 451 to 1,874 s each on 16 vCPUs (AMD EPYC, Intel Xeon).", "HSE06 single point, 4 runs (166 atoms): 658 to 1,834 s each on 16 vCPUs (AMD EPYC, Intel Xeon)."]}